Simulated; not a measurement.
{"formula": "HfSnCl6", "space_group": "P-31c", "property": "one free layer's structure and bands, and the energy to peel it off the crystal", "method": {"name": "r²SCAN+rVV10, with HSE06 for the gap that is marked so", "program": "dft", "known_error": "In our tests its exfoliation energies lay within the wide scatter of measurements for three crystals and 35% under the one measurement for a fourth, the gaps of 11 monolayers were on average a fifth narrower than tunnelling spectra give on a substrate (which itself narrows them), and the ionisation energies of three dichalcogenides were within 0.15 eV of the usual values on a substrate, so that with the narrow gaps their affinities came out 0.4 to 0.6 eV too large, while wide-gap BN's ionisation energy was 1.5 eV too small. Those tests were all without HSE06."}, "notes": ["The layer's other figures leave out spin–orbit coupling.", "The shortest contact between the crystal's layers is Cl–Cl.", "The layer was relaxed with about 14 Å of vacuum between its images, keeping its symmetry, and wasn't tested for distortions or unstable vibrations. Its cell is converged to about 0.3% by its stress, with any steps made between relaxations in fixed cells.", "The space group and the ground state are the bulk crystal's, as are the sizes of the errors in the later notes, though their warnings about the method hold for the layer too.", "The remaining notes are on the crystal's structure and ground state.", "The gap of a halide in r²SCAN+rVV10 is typically 25 to 35% too narrow, by our tests."], "caution": "Some of these results are doubtful; see the notes after them.", "structure": {"free_layer": {"layer_group_in_its_standard_setting": "p312", "cell": {"a": 6.861, "b": 6.861, "gamma": 120.0}, "columns": ["element", "x", "y", "height_Å"], "atoms": [["Hf", 0.0, 0.0, 0.0], ["Sn", 0.3333, 0.6667, 0.0], ["Cl", 0.0021, 0.7087, -1.421], ["Cl", 0.2913, 0.2934, -1.421], ["Cl", 0.7066, 0.9979, -1.421], ["Cl", 0.0021, 0.2934, 1.421], ["Cl", 0.2913, 0.9979, 1.421], ["Cl", 0.7066, 0.7087, 1.421]], "relaxed_in": "r²SCAN+rVV10"}, "bulk_crystal": {"cell": {"a": 6.861, "c": 11.44}, "sites": [["Hf", "2c", "1/3", "2/3", 0.25], ["Sn", "2a", 0, 0, 0.25], ["Cl", "12i", 0.0416, 0.3728, 0.1261]], "relaxed_in": "r²SCAN+rVV10", "starting_structure": "a calculated one from the Open Quantum Materials Database"}}, "values": {"exfoliation_energy_meV_per_Å2": 9.8, "exfoliation_energy_meV_per_atom": 50, "layer_band_gap_eV": 3.61, "layer_gap_is_direct": true, "layer_valence_top_at": "a point 0.5 of the way from Γ to K", "layer_conduction_bottom_at": "a point 0.5 of the way from Γ to K", "layer_band_gap_hse06_eV": 4.34, "layer_band_gap_with_spin_orbit_eV": 3.49, "layer_ionisation_energy_eV": 7.15, "layer_electron_affinity_eV": 3.54, "layer_magnetic_order": "none", "layer_thickness_between_outermost_nuclei_Å": 2.84, "layer_strain_when_freed_percent": 0.0, "layer_spacing_in_the_crystal_Å": 5.72, "shortest_contact_between_layers_Å": 3.56}, "ground_state": {"method": "r²SCAN+rVV10", "program": "dft", "energy_above_hull_meV_per_atom": 7, "magnetic_order": "none"}, "notes_on_the_results": {"notes": ["Where the edges lie is less sure than the gap, since other valleys may come close.", "In HSE06, by the DFT code, at the same positions and without spin–orbit coupling, the layer's gap is 4.34 eV, direct or nearly so. The crystal's gap in HSE06 is 4.17 eV.", "In the DFT code's r²SCAN+rVV10, the layer's gap is 3.49 eV with spin–orbit coupling and 3.61 eV without."]}, "run_times": {"this_property": ["r²SCAN+rVV10 single point, 8 runs: from 12 s (8 atoms, 16 k-points, cell with vacuum) to 56 s (16 atoms, 48 k-points) on 4 vCPUs (Intel Xeon), summing to 4.1 min.", "r²SCAN+rVV10 single point, 2 runs (16 atoms, 48 k-points): 5 to 12 s each on 16 vCPUs (AMD EPYC).", "r²SCAN+rVV10 relaxation in a fixed cell, 2 runs (8 atoms, 16 k-points, cell with vacuum, 4 steps): 25 to 27 s each on 4 vCPUs (Intel Xeon).", "r²SCAN+rVV10 single point with band energies, 4 runs (8 atoms, 16 k-points, cell with vacuum): from 7 s (bands at 29 k-points) to 13 s (bands at 40 k-points) on 16 vCPUs, summing to 40 s.", "HSE06 single point with band energies, 2 runs: 24 s (8 atoms, 12 k-points, bands at 1 k-point, cell with vacuum) and 41 s (16 atoms, 18 k-points, bands at 5 k-points) on 16 vCPUs (Intel Xeon).", "r²SCAN+rVV10+SOC single point with band energies, 2 runs (8 atoms, 12 k-points, cell with vacuum): 12 s (bands at 8 k-points) and 18 s (with a search for the band edges over many further k-points) on 16 vCPUs (Intel Xeon).", "Together these used 60 vCPU-minutes."]}}